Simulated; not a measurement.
{"formula": "KBaRhO3", "space_group": "C2/m", "property": "orbital make-up of the electronic states", "method": {"name": "r²SCAN, with Löwdin's projections of the states", "program": "our DFT code", "known_error": "In our tests on 61 crystals, our DFT code and VASP agreed within 0.05 eV on a centre and 1 point on a share nine times in ten, but another choice of orbitals often changes a share by 10 to 60% of itself, and typically moves a centre by 0.1 eV, or by 0.3 for an early metal's d and 0.7 for a metal's p."}, "notes": ["Our DFT code projects the states on free atoms' orbitals, made orthogonal by Löwdin's method, and our own script averages over energy, so counts and shares are approximate.", "A shell's centre is the mean energy of the middle 80% of its filled states, over all its element's atoms, and its marks are the means around their 10% and 90% points. Its count includes its share of the bonds, so a formally empty shell has one too.", "What a shell has below the lowest energy that is counted, as in the 2s bands of N, O and F, is left out, so its count can be short.", "Energies are from the valence-band top, and states are counted down to −12 eV, or −17 for K 3p and Ba 5p. A shell may have gaps between its marks, so its centre is a mean and needn't be a level. Weight in a distant band can pull a mark far out, and the centre too.", "The shares of the highest filled and the lowest empty state are means over any states that are degenerate with them. Those within 0.3 eV can differ, since a flatter band nearby can outweigh that state.", "The rest of the states lies in shells that aren't named, such as most elements' outer s, or in no orbital, as between the atoms. Most metals' empty p shells aren't projected on, so their neighbours' counts and shares take in part of that weight.", "The empty d shell of Ba is projected on for the shares, and not for the counts.", "The d shell of Ba is wide enough to take in part of the neighbours' states, so its weight in the filled states can be too high.", "These states are calculated without spin–orbit coupling, which would split Ba 5p.", "The remaining notes are on the crystal's structure and ground state.", "r²SCAN can choose the wrong magnetic order, or give one to a crystal that really has none."], "caution": "The crystal's structure or ground state is in some doubt; see the notes after the results.", "structure": {"cell": {"a": 13.8, "b": 4.073, "c": 7.832, "beta": 107.51}, "sites": [["K", "4i", 0.1413, 0, 0.0684], ["Ba", "4i", 0.1477, 0, 0.584], ["Rh", "4i", 0.4971, 0, 0.7485], ["O", "4i", 0.0036, 0, 0.2773], ["O", "4i", 0.3527, 0, 0.6631], ["O", "4i", 0.3599, 0, 0.1845]], "relaxed_in": "r²SCAN", "starting_structure": "a calculated one from the Alexandria database"}, "values": {"filled_shells": {"K 3p": {"electrons_per_atom": 6.0, "centre_eV": -13.52, "lower_mark_eV": -13.6, "upper_mark_eV": -13.4}, "Ba 5p": {"electrons_per_atom": 5.8, "centre_eV": -11.96, "lower_mark_eV": -12.2, "upper_mark_eV": -10.7}, "Rh 4d": {"electrons_per_atom": 7.3, "centre_eV": -3.12, "lower_mark_eV": -5.8, "upper_mark_eV": -0.7}, "O 2p": {"electrons_per_atom": 5.0, "centre_eV": -3.26, "lower_mark_eV": -5.6, "upper_mark_eV": -1.3}}, "shares_within_0.3_eV_of_the_valence_band_top_percent": {"Rh 4d": 55, "O 2p": 40, "Ba 5d": 2, "the rest": 2}, "shares_within_0.3_eV_of_the_conduction_band_bottom_percent": {"Rh 4d": 58, "O 2p": 35, "Ba 5d": 4, "the rest": 3}, "shares_of_the_highest_filled_state_percent": {"Rh 4d": 56, "O 2p": 42, "Ba 5d": 1, "the rest": 1}, "shares_of_the_lowest_empty_state_percent": {"Rh 4d": 61, "O 2p": 30, "Ba 5d": 7, "the rest": 3}}, "ground_state": {"method": "r²SCAN", "program": "our DFT code", "energy_above_hull_meV_per_atom": 27, "magnetic_order": "antiferromagnetic"}, "notes_on_the_results": {"notes": ["The highest energy at which K 3p holds most of the states is −13.39 eV, and the next band begins 1.00 eV above that. The highest energy at which Ba 5p holds most of the states is −11.59 eV, and the next band begins 4.90 eV above that.", "The remaining notes are on the crystal's structure and ground state.", "Against the structure on which the magnetic orders were first compared, the lowest one's relaxation strains the crystal by up to 1.8% and shifts atoms by up to 0.11 Å.", "Without a U, the gap in r²SCAN of a compound with moments on an open d shell can be several times too narrow.", "The ground state leaves out spin–orbit coupling, which is strong on Rh, and can change or remove the moments, and with them the order and any gap."]}, "run_times": {"this_property": ["Our DFT code, r²SCAN single point with density of states, 2 runs (24 atoms, 80 k-points, 504-point k-mesh for the density of states, spin-polarised): 4.2 to 4.3 min each on 16 vCPUs (Intel Xeon).", "Of these, the runs added for the analysis of the shells (methods run: r²SCAN) used 67 vCPU-minutes.", "Of these, the runs added for the analysis of the band edges (methods run: r²SCAN) used 69 vCPU-minutes.", "A calculation may also rest on runs that weren't added for it."]}}